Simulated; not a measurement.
{"material": "amorphous SiO₂/largely crystalline HfO₂ with an oxide layer of 75% Dy and 25% Ce", "family": "dipole layers between amorphous silica and largely crystalline hafnia", "design": {"dopant": "Ce", "codopant": "Dy", "share": 75}, "added_cations_1e14_per_cm2": {"Ce": 1.81, "Dy": 5.44}, "method": "Learned potentials made this structure. NEP89 quenched the two films, and PET-MAD relaxed them, and then, with every mass set to 25 u, melted the middle of the stack at 5000 K, held it at 3200 K for 4.5 ps, cooled it to 1400 K in 9 ps and then to 100 K, and relaxed it. r²SCAN in our DFT code at 500 eV (PAW, Γ point, dipole correction) then relaxed it for up to 12 steps, towards 0.12 eV/Å. Atoms tagged 0 stayed where the potentials put them, and those tagged 2 moved as one body. The undoped stacks' and crystalline oxides' values were calculated beforehand in our DFT code, with the same PAW files. A threshold shift is the vacuum step of a blank, which is the same stack with a layer of HfO₂, less this stack's. The learned potential is poor for open 4f shells, so it melted Y in place of Dy, and only the DFT relaxation tells the two apart. There Dy is trivalent, with its 4f electrons held in the core, so their levels are left out of the gap.", "check_against_measurements": "This method missed its check: for six elements, differences between mean shifts were 0.32 V off, where 0.25 was allowed and predicting no change gives 0.44. That supports a large change's direction, and not its size. The other quantities are unchecked. No measured shift was compared for Ce. Measured with Dy alone, in other stacks: about −0.25 V from a 1 nm cap, of which an unknown share reached the interface (Van Elshocht et al., Journal of Vacuum Science and Technology B 27, 209, 2009).", "limits": "There is no silicon channel, gate metal or fixed charge, and the layer was put at the interface by hand. The potentials have no explicit long-range electrostatics. PET-MAD's energies favour large dipoles more than r²SCAN's do, so it probably exaggerates differences between layers. The slab's free faces can set its gap. The melt's height is fixed by an assumed volume for each oxide, which the added thickness mostly repeats.", "note": "This is one small glass. Its step scatters from glass to glass by 0.6 to 1.2 V, depending on the layer, so only the mean of many is a prediction. A state's shares are as our DFT code divides it among the atoms, and another division would give other shares.", "caution": "Some of these results are doubtful; see the notes after them.", "zero_of_the_shifts": "The blank only adds HfO₂ to HfO₂, which should shift nothing, yet its vacuum step lies 0.26 ± 0.05 V from that of the stack with no layer, for an unknown cause. So the zero of these shifts is unsure by about that much, and those from the blank were mostly more negative than the measured ones.", "threshold_shift_of_all_cells_V": {"mean": -0.515, "standard_error": 0.065, "cells": 123, "mean_from_the_stack_with_no_layer": -0.246}, "r2SCAN": {"vacuum_step_hafnia_less_silica_eV": -0.908, "slab_gap_eV": 1.38, "highest_filled_state_shares": {"O": 0.95, "Si": 0.0, "Hf": 0.05, "Dy": 0.0, "Ce": 0.0}, "lowest_empty_state_shares": {"O": 0.04, "Si": 0.0, "Hf": 0.0, "Dy": 0.0, "Ce": 0.96}, "threshold_shift_V": -0.71, "largest_force_left_eV_per_angstrom": 0.056, "dopants": {"Ce": {"effective_coordination_number": 5.48, "oxygen_bond_angstrom": 2.249, "share_of_its_oxygens_on_Si": 0.27, "share_of_its_oxygens_on_Hf": 0.55}, "Dy": {"effective_coordination_number": 5.61, "oxygen_bond_angstrom": 2.289, "share_of_its_oxygens_on_Si": 0.44, "share_of_its_oxygens_on_Hf": 0.59}}, "Si_O_Si_bridges": 42, "oxygens_on_one_Si": 12, "O_O_bonds": 0}, "structure_from_the_learned_potentials": {"cell_angstrom": [10.5, 10.5, 29.0], "elements": "O O O O Si O Si O O O O O Si O O Si Si Si O Si Si O O O Si O Si O O Si O O O Si O O O O O Si Si O O Si O O O O O Si Si O O O O O O Si Si O Si O O O Si Si O O Si O O Si O O Hf Hf O O O O O O O O O Hf Hf O Hf O Hf Hf Hf Hf O O Hf O Hf O O O O O O O O Hf Hf O Hf Hf Hf O O O Hf O O O O O O Hf O Hf O O O O O O Hf Hf O O O Hf O O O O Hf Hf Dy Dy O Dy Dy Ce O O O O Ce O O O O O Dy O Dy O O", "tags": "101100001101111010111001000011101101111100010001011101000000111001010010112112121122211212111222212212111212222211222221211211111212212111122212111111111111111111111", "positions_angstrom": [[3.985, 7.806, 10.525], [8.443, 6.073, 7.729], [6.716, 9.416, 15.711], [5.047, 10.128, 11.633], [9.724, 2.888, 8.21], [2.887, 0.908, 7.915], [4.263, 3.494, 6.882], [10.034, 6.24, 5.719], [0.682, 9.25, 10.096], [1.301, 0.684, 11.953], [4.219, 4.968, 6.216], [9.032, 6.423, 10.326], [3.62, 1.791, 9.114], [5.573, 5.957, 9.661], [9.411, 9.492, 15.229], [7.697, 0.242, 5.74], [1.849, 9.005, 13.71], [8.454, 5.959, 6.096], [4.997, 1.024, 9.403], [3.584, 3.781, 11.229], [6.315, 4.871, 10.586], [3.634, 6.554, 8.077], [2.22, 6.694, 5.913], [7.308, 4.511, 18.661], [1.938, 1.7, 6.828], [7.77, 4.581, 5.506], [6.352, 8.117, 6.0], [4.83, 7.526, 5.855], [7.544, 4.365, 9.645], [5.944, 0.33, 10.483], [9.175, 2.705, 11.913], [3.028, 2.708, 6.126], [8.916, 8.808, 8.85], [8.764, 5.351, 9.131], [8.655, 2.882, 7.023], [9.236, 1.844, 9.404], [5.561, 7.904, 12.804], [0.49, 8.842, 12.736], [7.914, 3.354, 16.365], [8.724, 1.547, 10.922], [7.491, 9.409, 8.383], [9.236, 10.458, 5.296], [0.541, 7.594, 7.814], [0.355, 9.997, 11.524], [6.641, 9.567, 5.268], [3.904, 3.24, 8.475], [10.012, 4.357, 8.845], [6.716, 9.637, 9.753], [6.643, 8.289, 7.582], [4.017, 6.403, 9.664], [5.133, 9.815, 16.126], [3.1, 8.846, 12.74], [7.672, 0.173, 7.374], [7.034, 5.65, 11.843], [0.144, 10.117, 7.581], [0.609, 8.67, 5.413], [5.844, 3.1, 6.712], [0.024, 8.908, 8.662], [0.727, 7.261, 6.213], [7.322, 1.73, 5.188], [8.518, 6.376, 11.876], [3.022, 2.377, 10.508], [3.193, 5.217, 10.468], [1.306, 0.767, 5.656], [0.179, 10.134, 5.951], [4.445, 8.604, 11.892], [0.671, 2.4, 7.629], [9.521, 5.476, 12.786], [3.73, 6.478, 6.48], [7.495, 7.1, 5.454], [7.097, 1.317, 11.053], [7.357, 3.101, 6.094], [6.265, 1.711, 17.822], [9.923, 5.358, 20.226], [7.339, 7.076, 23.384], [3.197, 6.824, 15.884], [9.263, 6.928, 17.987], [8.487, 1.827, 23.812], [9.842, 8.85, 20.26], [8.813, 3.578, 21.999], [7.605, 9.528, 18.572], [1.742, 5.811, 19.431], [3.236, 5.323, 23.81], [0.839, 3.574, 21.806], [0.8, 8.826, 23.765], [2.658, 10.213, 19.976], [9.34, 0.086, 19.327], [8.488, 8.825, 23.812], [8.04, 2.631, 18.286], [6.087, 3.579, 21.799], [3.358, 6.98, 19.668], [6.014, 0.214, 19.287], [0.624, 3.771, 19.66], [7.339, 3.577, 23.386], [3.242, 8.83, 23.808], [6.046, 8.828, 23.753], [4.678, 8.829, 22.279], [4.701, 3.702, 17.052], [9.93, 8.827, 22.29], [3.242, 1.827, 23.808], [9.905, 3.986, 17.97], [3.558, 3.577, 21.991], [6.81, 4.415, 14.266], [8.327, 7.062, 15.575], [1.855, 8.402, 19.537], [3.563, 7.077, 21.999], [1.884, 5.37, 16.178], [4.678, 1.829, 22.278], [7.342, 0.075, 23.385], [0.798, 1.828, 23.767], [9.93, 1.828, 22.291], [2.092, 3.575, 23.389], [5.421, 5.096, 18.18], [10.16, 9.355, 17.769], [8.811, 7.08, 21.994], [6.042, 5.328, 23.756], [2.092, 7.077, 23.39], [6.089, 7.075, 21.797], [0.841, 7.08, 21.805], [4.621, 5.445, 20.061], [3.562, 0.08, 21.992], [1.999, 0.388, 18.277], [10.241, 1.917, 20.103], [2.096, 0.076, 23.39], [3.986, 6.687, 17.799], [0.123, 7.13, 19.528], [7.707, 1.265, 19.809], [4.227, 1.205, 19.832], [1.914, 3.272, 18.274], [0.794, 5.331, 23.757], [9.852, 4.993, 15.484], [8.484, 5.33, 23.808], [4.676, 5.326, 22.281], [0.906, 3.745, 16.447], [6.046, 1.83, 23.752], [4.31, 5.854, 14.676], [9.419, 1.274, 17.616], [8.414, 5.371, 16.943], [4.314, 8.934, 20.143], [8.815, 0.077, 21.999], [0.84, 0.076, 21.81], [6.09, 0.076, 21.799], [8.473, 8.666, 16.904], [9.926, 5.33, 22.284], [6.057, 2.601, 15.515], [3.61, 1.829, 17.594], [6.455, 6.046, 16.755], [7.864, 9.948, 13.777], [10.066, 6.976, 14.292], [8.816, 3.405, 13.927], [0.107, 2.504, 14.755], [4.231, 8.575, 15.604], [3.059, 3.579, 12.723], [7.553, 1.525, 14.18], [6.242, 6.486, 14.348], [4.726, 0.803, 15.556], [4.902, 9.985, 17.733], [1.802, 10.341, 14.581], [5.254, 3.788, 11.138], [8.391, 7.727, 12.784], [0.551, 0.337, 16.39], [9.283, 0.065, 11.522], [1.988, 1.904, 13.619], [1.669, 7.72, 14.716], [2.171, 2.177, 15.946]]}, "structure_after_r2SCAN": {"cell_angstrom": [10.5, 10.5, 29.0], "elements": "O O O O Si O Si O O O O O Si O O Si Si Si O Si Si O O O Si O Si O O Si O O O Si O O O O O Si Si O O Si O O O O O Si Si O O O O O O Si Si O Si O O O Si Si O O Si O O Si O O Hf Hf O O O O O O O O O Hf Hf O Hf O Hf Hf Hf Hf O O Hf O Hf O O O O O O O O Hf Hf O Hf Hf Hf O O O Hf O O O O O O Hf O Hf O O O O O O Hf Hf O O O Hf O O O O Hf Hf Dy Dy O Dy Dy Ce O O O O Ce O O O O O Dy O Dy O O", "tags": "101100001101111010111001000011101101111100010001011101000000111001010010112112121122211212111222212212111212222211222221211211111212212111122212111111111111111111111", "positions_angstrom": [[4.134, 7.77, 10.54], [8.443, 6.073, 7.729], [6.636, 9.305, 15.538], [4.945, 10.248, 11.512], [9.724, 2.888, 8.21], [2.887, 0.908, 7.915], [4.263, 3.494, 6.882], [10.034, 6.24, 5.719], [0.725, 9.19, 10.065], [1.278, 0.643, 11.839], [4.219, 4.968, 6.216], [9.029, 6.44, 10.265], [3.64, 1.786, 9.096], [5.578, 5.864, 9.539], [9.301, 9.364, 15.021], [7.697, 0.242, 5.74], [1.861, 8.969, 13.618], [8.454, 5.959, 6.096], [5.064, 1.078, 9.286], [3.595, 3.774, 11.214], [6.31, 4.846, 10.536], [3.634, 6.554, 8.077], [2.22, 6.694, 5.913], [7.192, 4.4, 18.429], [1.938, 1.7, 6.828], [7.77, 4.581, 5.506], [6.352, 8.117, 6.0], [4.83, 7.526, 5.855], [7.576, 4.328, 9.658], [5.946, 0.38, 10.413], [9.294, 2.609, 11.864], [3.028, 2.708, 6.126], [8.916, 8.818, 8.857], [8.764, 5.338, 9.114], [8.655, 2.882, 7.023], [9.244, 1.807, 9.358], [5.751, 8.212, 12.782], [0.519, 8.777, 12.642], [7.771, 3.23, 16.147], [8.759, 1.492, 10.874], [7.491, 9.409, 8.383], [9.236, 10.458, 5.296], [0.541, 7.594, 7.814], [0.341, 9.94, 11.466], [6.641, 9.567, 5.268], [3.904, 3.24, 8.475], [10.012, 4.357, 8.845], [6.704, 9.639, 9.75], [6.643, 8.289, 7.582], [4.052, 6.389, 9.647], [5.046, 9.711, 15.89], [3.146, 8.79, 12.691], [7.672, 0.173, 7.374], [6.97, 5.732, 11.758], [0.144, 10.117, 7.581], [0.609, 8.67, 5.413], [5.844, 3.1, 6.712], [0.024, 8.908, 8.662], [0.727, 7.261, 6.213], [7.322, 1.73, 5.188], [8.498, 6.37, 11.796], [3.064, 2.346, 10.507], [3.218, 5.216, 10.46], [1.306, 0.767, 5.656], [0.179, 10.134, 5.951], [4.518, 8.688, 11.857], [0.671, 2.4, 7.629], [9.443, 5.406, 12.684], [3.73, 6.478, 6.48], [7.495, 7.1, 5.454], [7.121, 1.332, 10.998], [7.357, 3.101, 6.094], [6.084, 1.608, 17.589], [9.745, 5.192, 19.952], [7.125, 6.902, 23.105], [3.141, 6.708, 15.663], [9.145, 6.809, 17.741], [8.273, 1.653, 23.532], [9.63, 8.67, 19.991], [8.599, 3.404, 21.72], [7.434, 9.388, 18.337], [1.579, 5.652, 19.166], [3.023, 5.149, 23.53], [0.625, 3.4, 21.527], [0.586, 8.652, 23.485], [2.495, 10.065, 19.678], [9.154, -0.062, 19.105], [8.274, 8.651, 23.533], [7.865, 2.488, 18.073], [5.874, 3.405, 21.52], [3.183, 6.832, 19.42], [5.852, 0.076, 19.054], [0.467, 3.624, 19.408], [7.126, 3.402, 23.106], [3.029, 8.656, 23.529], [5.833, 8.654, 23.474], [4.465, 8.655, 21.999], [4.601, 3.642, 16.831], [9.717, 8.653, 22.01], [3.028, 1.653, 23.529], [9.784, 3.821, 17.725], [3.344, 3.402, 21.712], [6.758, 4.381, 14.111], [8.23, 6.925, 15.347], [1.678, 8.26, 19.288], [3.349, 6.903, 21.72], [1.764, 5.322, 15.924], [4.464, 1.654, 21.999], [7.128, -0.099, 23.106], [0.584, 1.654, 23.487], [9.716, 1.654, 22.012], [1.878, 3.401, 23.11], [5.315, 5.006, 17.972], [10.022, 9.256, 17.55], [8.598, 6.906, 21.714], [5.828, 5.153, 23.477], [1.878, 6.902, 23.11], [5.875, 6.901, 21.518], [0.627, 6.905, 21.526], [4.43, 5.287, 19.808], [3.348, -0.095, 21.713], [1.873, 0.273, 17.98], [10.053, 1.762, 19.826], [1.883, -0.098, 23.111], [3.872, 6.581, 17.572], [-0.033, 6.971, 19.304], [7.518, 1.133, 19.59], [4.064, 1.07, 19.603], [1.808, 3.13, 18.062], [0.581, 5.157, 23.478], [9.765, 4.866, 15.304], [8.271, 5.155, 23.529], [4.462, 5.152, 22.001], [0.859, 3.657, 16.255], [5.832, 1.655, 23.473], [4.264, 5.81, 14.391], [9.18, 1.111, 17.383], [8.304, 5.236, 16.74], [4.142, 8.775, 19.861], [8.601, -0.098, 21.72], [0.627, -0.098, 21.53], [5.876, -0.098, 21.52], [8.352, 8.545, 16.691], [9.712, 5.156, 22.005], [5.909, 2.526, 15.269], [3.53, 1.719, 17.36], [6.355, 6.005, 16.57], [7.702, 9.812, 13.575], [10.056, 6.894, 14.177], [8.738, 3.292, 13.837], [-0.001, 2.308, 14.715], [4.211, 8.426, 15.376], [3.042, 3.585, 12.694], [7.447, 1.451, 13.98], [6.204, 6.448, 14.21], [4.672, 0.674, 15.264], [4.734, 9.908, 17.478], [1.774, 10.318, 14.461], [5.268, 3.772, 11.137], [8.448, 7.72, 12.676], [0.365, 0.259, 16.173], [9.263, -0.021, 11.431], [1.915, 1.885, 13.486], [1.632, 7.697, 14.623], [2.215, 2.228, 15.683]]}, "notes_on_the_results": {"known_limit": "Where our DFT code holds a lanthanide's 4f shell in the core, it uses pslibrary's PAW files with an added f projector. That projector was set by agreement with VASP, so a repeat in VASP isn't wholly independent. "}, "run_times": ["melt and quench of 2 cells with the learned potential PET-MAD, 64 runs (165 atoms): 2,135 to 6,013 s each on 4 vCPUs (AMD EPYC, Intel Xeon).", "r²SCAN relaxation in our DFT code, 128 runs (165 atoms): 300 to 4,334 s each on 16 vCPUs (AMD EPYC, Intel Xeon).", "HSE06 single point in our DFT code, 4 runs (165 atoms): 596 to 1,143 s each on 16 vCPUs (AMD EPYC, Intel Xeon)."]}